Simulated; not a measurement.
{"formula": "KLiZnS2", "space_group": "I-4m2", "property": "band gap under pressure", "method": {"name": "r²SCAN, from cells of slightly less and more volume with the shape and atoms relaxed, at 0 K", "program": "our DFT code", "known_error": "In our tests of r²SCAN on nine mostly stiff crystals without moments, the gap's dE/d ln V was on average 1.0 eV from the measured one and its dE/dP 7 meV per GPa, though a soft crystal's error per GPa can be many times that."}, "notes": ["The remaining notes are on the crystal's structure and ground state.", "The gap in r²SCAN is typically 20 to 30% too narrow, by our tests."], "values": {"gap_slope_with_pressure_meV_per_GPa": 94.1, "gap_slope_with_log_volume_eV": -3.13, "least_direct_gap_slope_with_log_volume_eV": -2.63, "hydrostatic_bulk_modulus_GPa": 33.3}, "structure": {"cell": {"a": 3.939, "c": 13.222}, "sites": [["K", "2a", 0, 0, 0], ["Li", "2c", 0, 0.5, 0.25], ["Zn", "2d", 0, 0.5, 0.75], ["S", "4e", 0, 0, 0.3516]], "relaxed_in": "r²SCAN", "starting_structure": "a calculated one from the Materials Project"}, "ground_state": {"method": "r²SCAN", "program": "our DFT code", "energy_above_hull_meV_per_atom": 0, "band_gap_eV": 3.11, "magnetic_order": "none"}, "repeats": [{"of": "a calculation under pressure", "report": ["This is VASP's calculation of the response to pressure, in r²SCAN, after the crystal was relaxed again.", "Under pressure: with 2% less and more volume (steps of 0.02 in ln V), and the shape and atoms relaxed, the pressure changes by +0.71 and −0.65 GPa, which is a bulk modulus of 33.8 GPa.", "The r²SCAN gap changes by +62 meV when squeezed and by −63 meV when stretched, so dE/d ln V is −3.11 eV and dE/dP is 92.1 meV per GPa.", "The least direct gap changes by +52 meV when squeezed and by −52 meV when stretched, so its dE/d ln V is −2.62 eV and its dE/dP is 77.4 meV per GPa.", "In our tests in r²SCAN, its moduli then differed from our DFT code's by 3 to 7%.", "To allow for noise, this repeat takes a kink 1.5 times as large as a first run would. It may leave a strained cell's shape less fully relaxed, and doesn't refine its search for the band edges."], "run_times": {"this_calculation": ["The learned potential PET-OMat, finite-difference Hessian to precondition DFT's relaxation, 4 runs (5 atoms): 7 to 10 s each on 4 vCPUs (Intel Xeon), summing to 33 s."]}}], "notes_on_the_results": {"notes": ["With 2% less and more volume (steps of 0.02 in ln V), and the shape and atoms relaxed, the pressure changes by +0.70 and −0.63 GPa, which is a bulk modulus of 33.3 GPa. Each 1% of volume changes a by 0.28% and c by 0.44%.", "The r²SCAN gap changes by +62 meV when squeezed and by −63 meV when stretched, so dE/d ln V is −3.13 eV and dE/dP is 94.1 meV per GPa.", "The least direct gap changes by +53 meV when squeezed and by −53 meV when stretched, so its dE/d ln V is −2.63 eV and its dE/dP is 79.1 meV per GPa."]}, "run_times": {"this_property": ["Our DFT code, r²SCAN relaxation in a fixed cell, 5 runs (5 atoms, 400 k-points): from 7 s (1 step) to 14 s (3 steps) on 4 vCPUs (Intel Xeon), summing to 55 s.", "Our DFT code, r²SCAN single point with band energies, 3 runs (5 atoms, 100 k-points): from 7 s (bands at 41 k-points) to 8 s (bands at 51 k-points) on 4 vCPUs (Intel Xeon), summing to 23 s.", "Together these used 5.2 vCPU-minutes."]}}